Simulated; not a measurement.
{"molecule": "TiF3(NH3)", "what": "The cross section and rate for the ionisation of amminetrifluorotitanium by electrons, with its polarisability, in the gas", "formula": "H3F3NTi", "ligands": {"NH3": "ammine"}, "about": "Each species is calculated as one molecule in vacuum, in its lowest form found. Molecules are chosen to fill series, and some have never been made.", "series": ["The ions of MF3(NH3), in the gas", "The ions of TiFₙ(NH3), in the gas"], "method": {"structure": "The lowest form found of the neutral, a doublet, from starts that the learned potential OrbMol-v2 proposed. It was relaxed in ωB97X-D3(BJ), in PySCF.", "cross_section": "The binary-encounter-Bethe (BEB) model of Kim and Rudd (Phys. Rev. A 50, 3954), a formula with no fitted constant, on the binding and kinetic energies of Hartree–Fock orbitals from PySCF 2.15.1. Those are in def2-TZVP. The level with the largest share (97%) of the orbital that ωB97X-D3(BJ)'s ion lacks is moved to ωB97M-V's vertical ionisation energy, as is any that lies above that, and the others keep Hartree–Fock's energies, which are often too deep. The rates depend strongly on those levels, so they're rougher than the peak. It's the total over all the ions that a collision gives, but leaves out excitation followed by autoionisation. Orbitals of like energies are listed together. Atoms beyond Ne have that basis uncontracted, and SBKJC core potentials, after Huo and Kim (Chem. Phys. Lett. 319, 576). Ionisation from those cores is left out.", "on_G₀W₀'s_levels": "The same sum, on ωB97X-D3(BJ)'s orbitals in that basis, with their binding energies from PySCF's G₀W₀ (density-fitted, by analytic continuation), and with no level moved. Each estimates a band of the photoelectron spectrum, without spin–orbit coupling, though beyond about 20 eV a real band often breaks up into satellites. Levels that DFT puts deeper than 40 eV only keep DFT's energies, and are marked so. A level's make-up is Löwdin's, in the free atoms' orbitals. Each spin has levels of its own, which only roughly stand for the ion's multiplets.", "dipole_and_polarisability": "ωB97M-V without its VV10 term, in PySCF, with all electrons in x2c-TZVPPall and diffuse functions. The polarisability is the electronic part alone, from the dipole in small static fields."}, "checks_against_measurements": ["On 1 measured peak cross section of a transition metal's compound, BEB on Hartree–Fock's levels is off by 0.30 Å² (2.0%), but that is too few to judge. BEB on G₀W₀'s levels is off by 9.7%.", "The rates, and the cross sections away from the peak, aren't checked.", "On 23 measured first photoelectron bands of transition metals' compounds (mostly closed shells), G₀W₀ is off by a mean of 0.25 eV (2.6%) and at most 0.7 eV, which passes the limit of 5% that was set beforehand. Their deeper levels aren't checked.", "On 16 measured polarisabilities (of hydrides, halides, three metallocenes and OsO4), ωB97M-V is off by a mean of 0.31 Å³ (3.6%), which passes the limit of 6% that was set beforehand, as do its trends. It had no case like this one, so this counts as unchecked."], "doubts": ["Some of these results are doubtful; see the notes after them."], "vertical_ionisation_energy_eV": {"ωB97M-V": 7.99, "PBE0-D3(BJ)": 7.84, "r²SCAN-D4": 7.32, "B2GP-PLYP-D3(BJ)": 7.8, "CCSD(T)": 7.86}, "Hartree–Fock_orbitals_[binding_eV,kinetic_eV,electrons]": [[11.9, 118.3, 1, "moved to the ionisation energy"], [15.1, 71.2, 1], [15.3, 81.6, 2], [15.6, 56.6, 2], [16.1, 80.9, 5], [16.5, 78.2, 5], [16.9, 82.4, 3], [17.5, 82.3, 2], [19.9, 36.7, 4], [33.9, 49.7, 2], [40.1, 107.4, 4], [41.0, 105.7, 2], [49.2, 65.3, 2], [51.5, 65.1, 2], [52.6, 65.8, 2], [80.1, 37.1, 1], [82.1, 37.2, 1], [425.6, 601.8, 2], [713.5, 1013.4, 6]], "BEB_cross_section_Å²": {"8 eV": 0.000513, "10 eV": 0.0851, "12 eV": 0.168, "15 eV": 0.274, "20 eV": 1.35, "30 eV": 4.0, "50 eV": 6.78, "70 eV": 8.0, "100 eV": 8.56, "200 eV": 7.81, "500 eV": 5.14, "1000 eV": 3.26}, "its_peak": {"eV": 110, "Å²": 8.58}, "BEB_rate_coefficient_for_Maxwellian_electrons_m³_per_s": {"kT = 2 eV": {"value": 1e-16, "with_the_methods'_highest_and_lowest_ionisation_energies": [1e-16, 1.5e-16]}, "kT = 3 eV": {"value": 7.3e-16, "with_the_methods'_highest_and_lowest_ionisation_energies": [7.3e-16, 9.1e-16]}, "kT = 5 eV": {"value": 5.6e-15, "with_the_methods'_highest_and_lowest_ionisation_energies": [5.6e-15, 6.2e-15]}, "kT = 10 eV": {"value": 3.9e-14, "with_the_methods'_highest_and_lowest_ionisation_energies": [3.9e-14, 4e-14]}}, "on_G₀W₀'s_levels": {"G₀W₀_levels_[binding_eV,kinetic_eV,electrons,make-up]": [[7.8, 116.4, 1, "75% Ti 3d"], [13.3, 82.4, 3, "95% F 2p"], [13.7, 83.2, 2, "90% F 2p"], [14.1, 82.1, 5, "90% F 2p"], [14.4, 80.1, 4, "88% F 2p"], [14.6, 51.7, 2, "66% N 2p, 22% F 2p"], [14.8, 84.1, 2, "86% F 2p"], [15.2, 83.7, 2, "87% F 2p"], [19.0, 37.2, 4, "66% N 2p, 30% H 1s"], [30.0, 50.6, 2, "61% N 2s, 34% H 1s"], [34.2, 108.4, 2, "92% F 2s"], [35.0, 108.5, 4, "91% F 2s"], [43.1, 64.5, 2, "97% Ti 3p", "DFT's"], [44.7, 64.6, 4, "96% Ti 3p", "DFT's"], [69.3, 36.7, 2, "98% Ti 3s", "DFT's"], [394.2, 601.4, 2, "100% N 1s", "DFT's"], [672.1, 1012.9, 6, "100% F 1s", "DFT's"]], "BEB_cross_section_Å²": {"8 eV": 0.00829, "10 eV": 0.0995, "12 eV": 0.187, "15 eV": 0.567, "20 eV": 2.39, "30 eV": 5.43, "50 eV": 8.56, "70 eV": 9.83, "100 eV": 10.3, "200 eV": 9.22, "500 eV": 5.97, "1000 eV": 3.77}, "its_peak": {"eV": 104, "Å²": 10.3}, "BEB_rate_coefficient_for_Maxwellian_electrons_m³_per_s": {"kT = 2 eV": 1.5e-16, "kT = 3 eV": 1.2e-15, "kT = 5 eV": 8.7e-15, "kT = 10 eV": 5.4e-14}, "agreement": "Its first level, at 7.80 eV, is 2% below ωB97M-V's vertical ionisation energy. Its peak is 20% above that on Hartree–Fock's levels, and its rate at kT = 3 eV is 60% above theirs."}, "in_ωB97M-V": {"dipole_moment_D": 5.06, "mean_polarisability_Å³": 6.18}, "atoms_in_ωB97X-D3(BJ)_Å": "Ti 0.000 0.000 0.000; F -1.164 -1.186 0.712; F -0.326 1.548 -0.876; F 1.667 -0.048 0.803; N 0.785 -1.213 -1.650; H 0.739 -0.745 -2.550; H 1.763 -1.383 -1.429; H 0.318 -2.110 -1.738", "notes_on_the_results": {"doubts": ["CCSD(T) is unsure, since its triples move it by 0.67 eV for the vertical ionisation energy."]}, "run_times": ["ωB97X-D3(BJ) relaxations of a neutral species, with its vibrations, and its single points in four functionals and with spin–orbit coupling, and its ions at that structure, its Hartree–Fock orbitals and its dipole in small fields, in PySCF (8 atoms): 1,491 s on 4 vCPUs (AMD EPYC).", "ωB97X-D3(BJ) single points of a neutral and its cation, with the neutral's Hartree–Fock orbitals and G0W0 levels, in PySCF (8 atoms): 120 s on 4 vCPUs (Intel Xeon)."]}